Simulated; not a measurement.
{"formula": "Na2HPO4", "space_group": "P2_1/c", "property": "band gap under pressure", "method": {"name": "r²SCAN, from cells of slightly less and more volume with the shape and atoms relaxed, at 0 K", "program": "dft", "known_error": "In our tests of r²SCAN on nine mostly stiff crystals without moments, the gap's dE/d ln V was on average 1.0 eV from the measured one and its dE/dP 7 meV per GPa, though a soft crystal's error per GPa can be many times that."}, "notes": ["The remaining notes are on the crystal's structure and ground state.", "The gap in r²SCAN is typically 20 to 30% too narrow, by our tests."], "structure": {"cell": {"a": 5.41, "b": 6.823, "c": 10.893, "beta": 116.13}, "sites": [["Na", "2a", 0, 0, 0], ["Na", "2c", 0, 0, 0.5], ["Na", "4e", 0.392, 0.2329, 0.3909], ["H", "4e", 0.044, 0.5053, 0.2643], ["P", "4e", 0.3377, 0.7485, 0.8091], ["O", "4e", 0.2114, 0.5772, 0.8547], ["O", "4e", 0.2174, 0.5537, 0.346], ["O", "4e", 0.2369, 0.7496, 0.655], ["O", "4e", 0.3534, 0.2432, 0.1055]], "relaxed_in": "r²SCAN", "starting_structure": "a calculated one from the Materials Project"}, "values": {"gap_slope_with_pressure_meV_per_GPa": 114, "gap_slope_with_log_volume_eV": -5.5, "least_direct_gap_slope_with_log_volume_eV": -5.34, "hydrostatic_bulk_modulus_GPa": 48.3}, "ground_state": {"method": "r²SCAN", "program": "dft", "energy_above_hull_meV_per_atom": 0, "band_gap_eV": 5.64, "magnetic_order": "none"}, "notes_on_the_results": {"notes": ["With 2% less and more volume (steps of 0.02 in ln V), and the shape and atoms relaxed, the pressure changes by +1.01 and −0.92 GPa, which is a bulk modulus of 48.3 GPa. Each 1% of volume changes a by 0.50%, b by 0.19% and c by 0.37%, and the angles too.", "The r²SCAN gap changes by +111 meV when squeezed and by −109 meV when stretched, so dE/d ln V is −5.50 eV and dE/dP is 113.8 meV per GPa.", "The least direct gap changes by +106 meV when squeezed and by −107 meV when stretched, so its dE/d ln V is −5.34 eV and its dE/dP is 110.5 meV per GPa."]}, "run_times": {"this_property": ["r²SCAN relaxation in a fixed cell, 7 runs (32 atoms, 120 k-points): from 17 s (3 steps) to 38 s (7 steps) on 16 vCPUs (AMD EPYC), summing to 3.3 min.", "r²SCAN single point with band energies, 3 runs (32 atoms, 30 k-points, bands at 35 k-points): 10 to 11 s each on 16 vCPUs (AMD EPYC), summing to 31 s.", "Together these used 61 vCPU-minutes."]}}